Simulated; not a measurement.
{"formula": "Rb2SeCl6", "space_group": "Fm-3m", "property": "Bader charges", "method": {"name": "r²SCAN+rVV10, with Bader's analysis of the density", "program": "our DFT code", "known_error": "In our tests on over 100 crystals, our DFT code's and VASP's mean charges of an element differed by 0.01 e in the median, and by about 0.3 e at most, in perchlorates, where our DFT code's match a calculation with all the electrons."}, "notes": ["A Bader charge is not an oxidation state: in a salt it's usually smaller, and in an alloy it also counts how the atoms share the space.", "Our own script averages the atoms' charges, and gives any maximum of the density on a bond between two like atoms of a non-metal or metalloid to those atoms.", "The remaining notes are on the crystal's structure and ground state.", "The gap of a halide in r²SCAN+rVV10 is typically 25 to 35% too narrow, by our tests."], "structure": {"cell": {"a": 9.92}, "sites": [["Rb", "8c", 0.25, 0.25, 0.25], ["Se", "4a", 0, 0, 0], ["Cl", "24e", 0.2432, 0, 0]], "relaxed_in": "r²SCAN+rVV10", "starting_structure": "a measured one from the Crystallography Open Database"}, "values": {"mean_charges_e": {"Rb": 0.88, "Se": 1.27, "Cl": -0.51}, "mean_basin_volumes_Å3": {"Rb": 26.8, "Se": 13.3, "Cl": 29.5}}, "ground_state": {"method": "r²SCAN+rVV10", "program": "our DFT code", "energy_above_hull_meV_per_atom": 0, "magnetic_order": "none"}, "run_times": {"this_property": ["Our DFT code, r²SCAN+rVV10 single point with Bader charges (9 atoms, 6×6×6 k-mesh): 10 s on 4 vCPUs (AMD EPYC)."]}}